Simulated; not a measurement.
{"formula": "Ru2HfAl", "space_group": "Fm-3m", "property": "Mössbauer parameters", "of": {"nucleus": "99Ru"}, "method": {"name": "r²SCAN", "program": "dft", "known_error": "In our tests its isomer shifts missed 11 measured ones by 0.06 mm/s on average, of a range of 1.9."}, "notes": ["The parameters are for atoms at rest. Velocities are for the γ ray of 89.4 keV.", "The isomer shift is against Ru metal, from the density at the nucleus by a straight line that is fitted to the measured shifts of 11 sites. Four of those are complex ions, which we calculated in salts of our own choice.", "The values leave out spin–orbit coupling."], "structure": {"cell": {"a": 6.23}, "sites": [["Ru", "8c", 0.25, 0.25, 0.25], ["Hf", "4a", 0, 0, 0], ["Al", "4b", 0.5, 0.5, 0.5]], "relaxed_in": "r²SCAN", "starting_structure": "a calculated one from the Materials Project"}, "values": {"sites": {"Ru": {"isomer_shift_mm_per_s": -0.32, "quadrupole_coupling_mm_per_s": 0}}}, "ground_state": {"method": "r²SCAN", "program": "dft", "energy_above_hull_meV_per_atom": 13, "magnetic_order": "none"}, "notes_on_the_results": {"notes": ["By Löwdin's projections, Ru's d orbitals hold 7.51 electrons. These counts move charge from anions to cations, so they compare only between sites with like neighbours, and to about 0.03 electron."]}, "run_times": {"this_property": ["r²SCAN single point with electric field gradients, 2 runs (4 atoms): 13 s (19×19×19 k-mesh) and 23 s (25×25×25 k-mesh) on 4 vCPUs (AMD EPYC).", "r²SCAN single point (4 atoms, 15×15×15 k-mesh): 9 s on 4 vCPUs (AMD EPYC).", "Together these used 3.0 vCPU-minutes."]}}